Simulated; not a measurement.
{"formula": "Y5GaSe5", "space_group": "C2/m", "property": "plasma frequency and Fermi velocity", "method": {"name": "r²SCAN+rVV10", "program": "The DFT code and BoltzTraP2 26.3.1", "known_error": "In our tests on 28 metals, its plasma frequencies missed the measured ones by 13% in the median and were mostly too high, most of all in the magnets Fe and FeSn, at 1.7 and 2.6 times the measured."}, "notes": ["BoltzTraP2 interpolated the bands from 4521 irreducible k-points. The sums over the Fermi surface are at 300 K, without spin–orbit coupling. The plasma frequency is Drude's, unscreened. All electrons are taken to have one mean free path λ, which isn't calculated. Correlations that make electrons heavier are left out."], "caution": "Some of these results are doubtful; see the notes after them.", "structure": {"cell": {"a": 12.989, "b": 5.754, "c": 8.146, "beta": 108.41}, "sites": [["Y", "2a", 0, 0, 0], ["Y", "4i", 0.3377, 0, 0.6689], ["Y", "4i", 0.341, 0, 0.1712], ["Ga", "2b", 0, 0.5, 0], ["Se", "2d", 0, 0.5, 0.5], ["Se", "4i", 0.1705, 0, 0.837], ["Se", "4i", 0.1729, 0, 0.3345]], "relaxed_in": "r²SCAN+rVV10", "starting_structure": "a calculated one from the Alexandria database"}, "values": {"plasma_frequency_eV": 1.1, "rms_fermi_velocity_1e5_m_per_s": 3.26, "resistivity_times_mean_free_path_1e-16_ohm_m2": 142, "lowest_plasma_frequency_eV": 1.02, "highest_plasma_frequency_eV": 1.21, "resistivity_times_mean_free_path_along_best_axis_1e-16_ohm_m2": 133, "resistivity_times_mean_free_path_along_worst_axis_1e-16_ohm_m2": 151}, "ground_state": {"method": "r²SCAN+rVV10", "program": "dft", "energy_above_hull_meV_per_atom": 43, "magnetic_order": "none"}, "notes_on_the_results": {"notes": ["The plasma frequency is 1.21 eV at 12° from [10−1], 1.05 along b and 1.02 at 15° from [101], with a root mean square of 1.10. On their own k-mesh, these sums have 0.11 states per eV and atom at the Fermi level.", "The resistivity times λ is 133 × 10⁻¹⁶ Ω m² at 17° from c, 144 along b and 151 at 17° from the normal to the bc plane, with a harmonic mean of 142.", "In this method it has few carriers, whose number rests on a slight overlap of the bands, so these figures are only rough."]}, "run_times": {"this_property": ["r²SCAN+rVV10 single point with band energies, 11 runs (11 atoms, 200 k-points): from 14 s (bands at 72 k-points) to 71 s (bands at 1,507 k-points) on 16 vCPUs, summing to 6.7 min.", "BoltzTraP2, band interpolation and Boltzmann transport, 4 runs (11 atoms, 5 bands): from 2 s (72 irreducible k-points) to 10 s (1,513 irreducible k-points) on 4 vCPUs (AMD EPYC), summing to 17 s.", "BoltzTraP2, band interpolation and Boltzmann transport (11 atoms, 5 bands, 4,521 irreducible k-points): 39 s on 32 vCPUs (AMD EPYC).", "Together these used 2.1 vCPU-hours."]}}